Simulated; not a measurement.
{"material": "C2/m Ta₂Te₃(20-1) on Fm-3m Ir(111)", "family": "joints between two conductors", "design": {"substrate": "Ir", "film": "Ta2Te3", "fit": 1}, "method": "One abrupt interface between two stoichiometric slabs in vacuum, at 0 K, with the film strained to the substrate. Indices are on the axes of each space group's standard setting. Each crystal was relaxed beforehand in r²SCAN+rVV10 in VASP. The learned potential PET-MAD ranked its faces and endings, and with D3 chose the arrangement, and but for magnetic metals and some other magnets set the film's thinning and inner displacements and each slab's far face, which DFT holds as they are. r²SCAN+rVV10 in our DFT code (PAW, 480 eV, dipole correction) relaxed up to 6 Å on each side of the interface, and the same atoms of each slab alone, for up to three pairs of endings. The values are those of the pair with the highest work of separation less the cost of its two cuts, which is the potential's less what the bare slabs gain in DFT.", "check_against_measurements": {"summary": "The works were compared with published values for 30 pairs. The 6 pairs of solid elements, whose values rest on estimated surface energies, were 0.27 J/m² off (root mean square), but the 24 of a metal on a carbide, nitride or boride, mostly measured as liquid drops and then raised by 28% (the median by which the solid metals' calculated surface energies exceed their liquids' measured surface tensions), were 1.3 J/m² too high on average, and their differences hardly beat predicting none (1.15 against 1.26 J/m²). The work functions of 41 faces, nearly all of elements, were 0.31 eV off, and 0.11 eV too low on average. Works between other compounds, and the distance, are unchecked. About a fifth of the library was added after this comparison: most of its magnets, ordered alloys and semimetals, every crystal of over 24 atoms, and those with Pr, Nd or a noble gas.", "properties": {"work of separation": {"bar": "missed, with an error in a change of 1.18 J/m², against a bar of 0.45 and 1.44 for predicting no change", "least_change_taken_as_resolved": "1.45 J/m²"}, "contact potential": {"bar": "missed, with an error in a change of 0.41 eV, against a bar of 0.30 and 0.82 for predicting no change", "least_change_taken_as_resolved": "0.45 eV"}}}, "warnings": ["Nothing tests how far the two crystals would react in time, or whether this interface could be grown. Other faces, endings or oxygen contents can give very different values."], "substrate": {"formula": "Ir", "space_group": "Fm-3m", "lattice_lengths_A": [3.833, 3.833, 3.833], "face": "(111)", "cells_in_the_ending": 1, "outer_planes_before_relaxing": "Ir, Ir at 2.2 Å", "bare_work_function_eV": 5.63}, "film": {"formula": "Ta2Te3", "space_group": "C2/m", "lattice_lengths_A": [14.65, 3.519, 12.299], "face": "(20-1)", "cells_in_the_ending": 1, "outer_planes_before_relaxing": "Te, Te₂ at 0.8 Å, Ta at 1.9 Å, Ta at 2.3 Å", "on_the_relaxed_bare_face": "each element's outermost atom lies at a depth of 0.0 Å for Te and 1.9 Å for Ta", "note": "The lattice lengths are the unstrained crystal's, and the bare levels the strained film's.", "bare_work_function_eV": 4.86}, "fit": "2 cells of Ta₂Te₃(20-1) on 12 of Ir(111), with [010] along [2-31], in 76.3 Å² and 112 atoms; the film is strained by +4.3% and +1.2% in the plane and −2.1% along its normal", "values": {"work_of_separation_J_per_m2": 1.38, "shortest_distance_across_A": 2.57, "contact_potential_eV": -0.77}, "standard_errors": {}, "definitions": {"work_of_separation_J_per_m2": "The energy to part the interface into two relaxed slabs, with the film still strained.", "shortest_distance_across_A": "The shortest distance between an atom of the substrate and one of the film.", "contact_potential_eV": "The film's work function less the substrate's, on the bare faces that join."}, "search": ["the learned potential PET-MAD, with D3's dispersion, relaxed 32 placings, and has a work of separation of 1.44 J/m² for this one", "Ta₂Te₃ ends, before relaxing and in one cell of its face, in Te, Te₂ at 0.8 Å, Ta at 1.9 Å, Ta at 2.3 Å"], "other_endings": [], "bonding": "shortest distance across 2.57 Å (Te–Ir, the film's atom first); contacts within 1.17 times their covalent radii and 0.7 Å of both atoms' shortest: Te–Ir 14.4 per nm² at 2.57–3.13 Å", "structure": {"cell_A": [[-1.355, 7.041, 0.0], [-10.84, 0.0, 0.0], [0.0, 0.0, 38.4]], "symbols": "Ir Ir Ir Ir Ir Ir Ir Ir Ir Ir Ir Ir Ir Ir Ir Ir Ir Ir Ir Ir Ir Ir Ir Ir Ir Ir Ir Ir Ir Ir Ir Ir Ir Ir Ir Ir Ir Ir Ir Ir Ir Ir Ir Ir Ir Ir Ir Ir Ir Ir Ir Ir Ir Ir Ir Ir Ir Ir Ir Ir Ir Ir Ir Ir Ir Ir Ir Ir Ir Ir Ir Ir Te Te Te Ta Ta Ta Ta Te Te Te Te Te Te Ta Ta Ta Ta Te Te Te Te Te Te Ta Ta Ta Ta Te Te Te Te Te Te Ta Ta Ta Ta Te Te Te", "substrate_atoms": 72, "positions_from_the_learned_potential_A": [[-6.77, 0.78, 6.72], [-8.13, 1.56, 8.88], [-8.13, 0.0, 11.08], [-6.78, 0.78, 13.32], [-8.12, 1.56, 15.5], [-8.11, 0.01, 17.72], [-8.13, 3.13, 6.72], [-9.48, 3.91, 8.88], [-9.49, 2.35, 11.08], [-8.12, 3.13, 13.32], [-9.47, 3.92, 15.51], [-9.46, 2.35, 17.64], [-9.48, 5.48, 6.72], [-10.84, 6.26, 8.88], [-10.84, 4.69, 11.08], [-9.48, 5.48, 13.33], [-10.83, 6.27, 15.52], [-10.8, 4.69, 17.65], [-4.06, 0.78, 6.72], [-5.42, 1.56, 8.88], [-5.42, 0.0, 11.08], [-4.07, 0.78, 13.32], [-5.41, 1.58, 15.53], [-5.41, 0.01, 17.68], [-5.42, 3.13, 6.72], [-6.77, 3.91, 8.88], [-6.78, 2.35, 11.08], [-5.42, 3.13, 13.32], [-6.78, 3.91, 15.52], [-6.78, 2.35, 17.68], [-6.77, 5.48, 6.72], [-8.13, 6.26, 8.88], [-8.13, 4.69, 11.08], [-6.78, 5.48, 13.33], [-8.13, 6.24, 15.54], [-8.11, 4.68, 17.79], [-1.35, 0.78, 6.72], [-2.71, 1.56, 8.88], [-2.71, 0.0, 11.08], [-1.36, 0.78, 13.33], [-2.74, 1.56, 15.56], [-4.11, 7.03, 17.79], [-2.71, 3.13, 6.72], [-4.06, 3.91, 8.88], [-4.07, 2.35, 11.08], [-2.72, 3.13, 13.33], [-4.06, 3.92, 15.52], [-4.08, 2.38, 17.8], [-4.06, 5.48, 6.72], [-5.42, 6.26, 8.88], [-5.42, 4.69, 11.08], [-4.07, 5.48, 13.34], [-5.43, 6.27, 15.51], [-5.42, 4.7, 17.67], [-9.48, 0.78, 6.72], [-10.84, 1.56, 8.88], [0.0, 0.0, 11.08], [-9.48, 0.78, 13.33], [-10.85, 1.56, 15.49], [-10.83, 0.02, 17.67], [-10.84, 3.13, 6.72], [-1.35, 3.91, 8.88], [-1.36, 2.35, 11.08], [-10.85, 3.14, 13.32], [-1.36, 3.9, 15.5], [-1.37, 2.34, 17.66], [-1.35, 5.48, 6.72], [-2.71, 6.26, 8.88], [-2.71, 4.69, 11.08], [-1.36, 5.48, 13.32], [-2.73, 6.27, 15.53], [-2.72, 4.69, 17.68], [-8.18, 6.05, 31.68], [-3.85, 1.31, 30.96], [-10.85, 0.14, 30.85], [-8.19, 0.58, 29.82], [-6.54, 6.29, 29.42], [-3.59, 6.82, 29.1], [-11.42, 5.5, 28.76], [-8.79, 5.94, 27.72], [-4.25, 1.24, 27.56], [-0.56, 0.03, 26.88], [-6.78, 0.88, 24.5], [-4.44, 6.68, 23.83], [-11.46, 5.54, 23.85], [-8.74, 6.0, 22.58], [-5.14, 1.02, 22.25], [-2.81, 5.06, 22.06], [-9.88, 0.33, 21.79], [-7.35, 0.77, 20.4], [-4.62, 6.66, 20.46], [-1.14, 5.43, 19.92], [-7.5, 2.53, 31.68], [-4.53, 4.83, 30.96], [-11.53, 3.66, 30.85], [-8.87, 4.1, 29.82], [-5.87, 2.77, 29.42], [-2.91, 3.3, 29.1], [-10.74, 1.98, 28.76], [-8.11, 2.42, 27.72], [-4.93, 4.76, 27.56], [-1.23, 3.55, 26.88], [-7.46, 4.4, 24.5], [-3.9, 3.14, 23.85], [-10.72, 2.01, 23.84], [-8.06, 2.45, 22.55], [-5.84, 4.68, 22.23], [-2.15, 1.71, 22.1], [-10.56, 3.9, 21.82], [-8.01, 4.34, 20.46], [-4.16, 3.02, 20.46], [-0.39, 1.98, 20.01]], "relaxed_positions_A": [[-6.77, 0.78, 6.72], [-8.13, 1.56, 8.88], [-8.13, 0.0, 11.08], [-6.77, 0.79, 13.3], [-8.13, 1.57, 15.49], [-8.09, 0.02, 17.69], [-8.13, 3.13, 6.72], [-9.48, 3.91, 8.88], [-9.49, 2.35, 11.08], [-8.12, 3.13, 13.29], [-9.48, 3.92, 15.49], [-9.47, 2.36, 17.65], [-9.48, 5.48, 6.72], [-10.84, 6.26, 8.88], [-10.84, 4.69, 11.08], [-9.47, 5.48, 13.3], [-10.83, 6.28, 15.49], [-10.8, 4.71, 17.61], [-4.06, 0.78, 6.72], [-5.42, 1.56, 8.88], [-5.42, 0.0, 11.08], [-4.07, 0.78, 13.3], [-5.42, 1.58, 15.51], [-5.42, 0.01, 17.65], [-5.42, 3.13, 6.72], [-6.77, 3.91, 8.88], [-6.78, 2.35, 11.08], [-5.41, 3.13, 13.3], [-6.78, 3.9, 15.5], [-6.79, 2.35, 17.67], [-6.77, 5.48, 6.72], [-8.13, 6.26, 8.88], [-8.13, 4.69, 11.08], [-6.77, 5.48, 13.31], [-8.13, 6.25, 15.52], [-8.1, 4.69, 17.77], [-1.35, 0.78, 6.72], [-2.71, 1.56, 8.88], [-2.71, 0.0, 11.08], [-1.35, 0.79, 13.3], [-2.74, 1.56, 15.53], [-4.11, 7.03, 17.76], [-2.71, 3.13, 6.72], [-4.06, 3.91, 8.88], [-4.07, 2.35, 11.08], [-2.71, 3.14, 13.3], [-4.06, 3.92, 15.5], [-4.08, 2.4, 17.78], [-4.06, 5.48, 6.72], [-5.42, 6.26, 8.88], [-5.42, 4.69, 11.08], [-4.06, 5.49, 13.31], [-5.43, 6.27, 15.51], [-5.42, 4.7, 17.64], [-9.48, 0.78, 6.72], [-10.84, 1.56, 8.88], [0.0, 0.0, 11.08], [-9.48, 0.79, 13.3], [-10.85, 1.55, 15.49], [-10.83, 0.02, 17.68], [-10.84, 3.13, 6.72], [-1.35, 3.91, 8.88], [-1.36, 2.35, 11.08], [-10.84, 3.14, 13.3], [-1.36, 3.91, 15.48], [-1.38, 2.35, 17.63], [-1.35, 5.48, 6.72], [-2.71, 6.26, 8.88], [-2.71, 4.69, 11.08], [-1.35, 5.49, 13.29], [-2.72, 6.27, 15.51], [-2.73, 4.7, 17.65], [-8.11, 6.04, 31.64], [-3.79, 1.31, 30.92], [-10.78, 0.13, 30.81], [-8.13, 0.57, 29.77], [-6.48, 6.28, 29.38], [-3.52, 6.81, 29.05], [-11.35, 5.49, 28.72], [-8.72, 5.93, 27.68], [-4.18, 1.23, 27.52], [-0.49, 0.03, 26.84], [-6.72, 0.87, 24.45], [-4.39, 6.68, 23.78], [-11.45, 5.52, 23.77], [-8.68, 6.0, 22.54], [-5.07, 1.0, 22.19], [-2.77, 5.05, 21.99], [-9.81, 0.33, 21.71], [-7.25, 0.79, 20.35], [-4.53, 6.67, 20.39], [-1.07, 5.4, 19.87], [-7.44, 2.52, 31.64], [-4.47, 4.83, 30.92], [-11.46, 3.65, 30.81], [-8.81, 4.09, 29.77], [-5.8, 2.76, 29.38], [-2.84, 3.29, 29.05], [-10.68, 1.97, 28.72], [-8.04, 2.41, 27.68], [-4.86, 4.75, 27.52], [-1.17, 3.55, 26.84], [-7.4, 4.39, 24.45], [-3.86, 3.13, 23.78], [-10.69, 1.99, 23.78], [-8.03, 2.44, 22.52], [-5.78, 4.7, 22.17], [-2.07, 1.7, 22.04], [-10.5, 3.87, 21.76], [-7.94, 4.34, 20.43], [-4.11, 2.99, 20.4], [-0.3, 1.96, 19.92]], "largest_force_eV_per_A": 0.057}, "run_times": ["structure search with the learned potential PET-MAD and D3 (112 atoms): 137 s on 16 vCPUs (AMD EPYC).", "r²SCAN+rVV10 relaxation of a slab in our DFT code, 3 runs (40 to 112 atoms): 84 to 192 s each on 16 vCPUs (AMD EPYC, Intel Xeon).", "r²SCAN+rVV10 single point of a slab in our DFT code (112 atoms): 284 s on 60 vCPUs (AMD EPYC).", "r²SCAN+rVV10 single point of a slab in our DFT code, 2 runs (40 to 72 atoms): 78 to 123 s each on 16 vCPUs (Intel Xeon)."]}